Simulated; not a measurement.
{"formula": "CrMnB", "space_group": "Fddd", "property": "Bader charges", "method": {"name": "r²SCAN, with Bader's analysis of the density", "program": "our DFT code", "known_error": "In our tests on over 100 crystals, our DFT code's and VASP's mean charges of an element differed by 0.01 e in the median, and by about 0.3 e at most, in perchlorates, where our DFT code's match a calculation with all the electrons."}, "notes": ["A Bader charge is not an oxidation state: in a salt it's usually smaller, and in an alloy it also counts how the atoms share the space.", "Our own script averages the atoms' charges, and gives any maximum of the density on a bond between two like atoms of a non-metal or metalloid to those atoms.", "Electrons between the atoms, as in an electride, count as an atom's unless the density has a maximum there.", "The remaining notes are on the crystal's structure and ground state.", "r²SCAN puts the magnetic metals Cr, Fe and Co too low in energy beside many of their compounds, so one that has been made can seem unstable, most of all where that element is among its competing phases.", "r²SCAN can give a metal moments that are too large, or that the real one lacks, and can choose the wrong order."], "values": {"mean_charges_e": {"Cr": 0.57, "Mn": 0.41, "B": -0.98}, "mean_basin_volumes_Å3": {"Cr": 9.6, "Mn": 9.8, "B": 8.6}}, "structure": {"origin_choice": 2, "cell": {"a": 4.222, "b": 7.341, "c": 14.458}, "sites": [["Cr", "16g", 0.125, 0.125, 0.0434], ["Mn", "16f", 0.125, 0.457, 0.125], ["B", "16g", 0.125, 0.125, 0.5006]], "relaxed_in": "r²SCAN", "starting_structure": "a calculated one from the Open Quantum Materials Database"}, "ground_state": {"method": "r²SCAN", "program": "our DFT code", "energy_above_hull_meV_per_atom": 59, "magnetic_order": "antiferromagnetic"}, "run_times": {"this_property": ["Our DFT code, r²SCAN single point with Bader charges (12 atoms, 768 k-points, spin-polarised): 89 s on 16 vCPUs (AMD EPYC)."]}}